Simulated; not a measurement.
{"formula": "MnFe3Pd12", "space_group": "P4/mmm", "property": "relaxed structure and formation energy", "method": {"name": "r²SCAN", "program": "dft", "known_error": "On magnetic metals in our tests, it missed measured formation enthalpies by 0.08 eV per atom and volumes by 2% on average. Its competing phases and elements may have used any of our builds. Put on one zero, their energies agreed within 0.13 meV per atom in nine of ten, but about one magnetic run in fifty ended in another state."}, "notes": ["A learned potential took the relaxation's first steps, and DFT finished it. No distortion of lower symmetry was looked for, except any that an order of spins or orbitals brings, so the crystal may be unstable against one.", "The hull is built from a list of measured and predicted phases of these elements, in the same method. Most of those were relaxed by a learned potential and then loosely by DFT, which in a few left the potential's cell as it was.", "In our tests the cohesive energies of 22 transition metals missed by 0.4 eV per atom on average, and a compound carries its elements' errors in proportion.", "The states at the Fermi level are averaged over about 0.1 eV.", "A label such as Fe1 counts that element's sites, in the structure's order.", "Our list of phases has no other structure of this formula, so none was compared.", "r²SCAN puts the magnetic metals Cr, Fe and Co too low in energy beside many of their compounds, so one that has been made can seem unstable, most of all where that element is among its competing phases. In our tests, the formation energies of CoSb, Co₂P, Zr₂Co, HfCo₂, FeGe, FeSi and Cr₃Si lay about 0.1 to 0.2 eV per atom above measured ones, but those of Pt's alloys with Cr or Fe (CrPt₃, FePt, FePt₃ and Fe₃Pt) lay about as far below.", "r²SCAN can give a metal moments that are too large, or that the real one lacks, and can choose the wrong order."], "structure": {"cell": {"a": 3.869, "c": 15.484}, "sites": [["Mn", "1a", 0, 0, 0], ["Fe", "1b", 0, 0, 0.5], ["Fe", "2g", 0, 0, 0.2496], ["Pd", "1c", 0.5, 0.5, 0], ["Pd", "1d", 0.5, 0.5, 0.5], ["Pd", "2h", 0.5, 0.5, 0.2521], ["Pd", "4i", 0, 0.5, 0.1284], ["Pd", "4i", 0, 0.5, 0.376]], "relaxed_in": "r²SCAN", "before_relaxation": {"source": "a calculated one from the Alexandria database", "space_group": "P4/mmm", "cell": {"a": 3.902, "c": 15.577}, "sites": [["Mn", "1a", 0, 0, 0], ["Fe", "1b", 0, 0, 0.5], ["Fe", "2g", 0, 0, 0.2498], ["Pd", "1c", 0.5, 0.5, 0], ["Pd", "1d", 0.5, 0.5, 0.5], ["Pd", "2h", 0.5, 0.5, 0.2518], ["Pd", "4i", 0, 0.5, 0.1278], ["Pd", "4i", 0, 0.5, 0.3759]]}}, "values": {"formation_energy_eV_per_atom": -0.211, "energy_above_hull_meV_per_atom": 2, "cohesive_energy_eV_per_atom": 4.36, "band_gap_eV": 0.0, "states_at_fermi_level_per_eV_per_atom": 0.58, "unenhanced_sommerfeld_coefficient_mJ_per_K2_per_mol_of_atoms": 1.36, "density_g_per_cm3": 10.74, "volume_Å3_per_atom": 14.49, "magnetic_order": "ferromagnetic", "kind_of_order_is_decided_in_this_method": true, "net_moment_μB_per_formula_unit": 18.22, "dimensions_of_bonding": 3, "is_polar": false, "nearest_neighbours_Å": {"Fe–Pd": 2.69, "Pd–Pd": 2.72, "Mn–Pd": 2.74}, "neighbours": {"Mn": "12 Pd (4 at 2.74 and 8 at 2.77 Å) [cuboctahedron]", "Fe1 and Fe2": "12 Pd at 2.69 to 2.75 Å [cuboctahedron]", "Pd1": "4 Mn at 2.74 Å and 8 Pd at 2.77 Å [cuboctahedron]", "Pd2, Pd3 and Pd5": "8 Pd at 2.72 to 2.74 Å and 4 Fe at 2.73 to 2.75 Å [cuboctahedron]", "Pd4": "2 Fe at 2.69 Å, 8 Pd (2 at 2.72, 4 at 2.74 and 2 at 2.77 Å) and 2 Mn at 2.77 Å [cuboctahedron]"}, "shortest_distances_of_other_pairs_Å": {"Mn–Fe": 3.86, "Mn–Mn": 3.87, "Fe–Fe": 3.87}, "lowest_mixture_of_other_formulas": [{"formula": "Fe2Pd7", "space_group": "Fmmm", "share_of_atoms": 0.75, "formation_energy_eV_per_atom": -0.157, "structure_is_by_analogy": true}, {"formula": "MnPd2", "space_group": "Pnma", "share_of_atoms": 0.188, "formation_energy_eV_per_atom": -0.454, "structure_is_from": "the Materials Project"}, {"formula": "FePd2", "space_group": "I4/mmm", "share_of_atoms": 0.062, "formation_energy_eV_per_atom": -0.161, "structure_is_from": "Alexandria"}], "energy_above_that_mixture_meV_per_atom": 2}, "notes_on_the_results": {"notes": ["The formation energy is relative to antiferromagnetic δ-Mn (lower in r²SCAN than its usual form), ferromagnetic bcc Fe and fcc Pd (ferromagnetic in r²SCAN, unlike the real metal; the moments lower that metal by about 10 meV per Pd atom).", "The relaxed crystal is itself among the listed phases, one from Alexandria."]}, "run_times": {"relaxation_and_ground_state": ["The learned potential PET-OMat, first guess at the structure, which DFT may not use (16 atoms): 8 s on 4 vCPUs (Intel Xeon).", "r²SCAN single point, 8 runs (16 atoms, spin-polarised): from 12 s (36 k-points) to 41 s (196 k-points, light settings) on 4 vCPUs (AMD EPYC), summing to 3.4 min.", "r²SCAN single point, 12 runs (spin-polarised): from 12 s (16 atoms, 256 k-points, light settings) to 2.0 min (64 atoms, 64 k-points, light settings) on 16 vCPUs, summing to 7.3 min.", "r²SCAN relaxation, 3 runs (16 atoms, spin-polarised): from 20 s (196 k-points, 6 steps) to 59 s (864 k-points, 4 steps) on 16 vCPUs, summing to 99 s.", "r²SCAN single point with band energies (16 atoms, 864 k-points, bands at 111 k-points, spin-polarised): 58 s on 16 vCPUs (AMD EPYC).", "Together these used 2.9 vCPU-hours."]}}